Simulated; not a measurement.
{"formula": "Sr6YRh(BO3)6", "space_group": "R-3", "property": "vacancy", "of": {"defect": "Y vacancy", "ends_as": "Sr on Y's site beside a vacancy of Sr", "charge": 0}, "method": {"name": "r²SCAN supercell, relaxed in a fixed cell", "program": "dft", "known_error": "In 25 pure metals the vacancy's energy was 0.3 eV from the measured one on average and up to 1.1 eV off, and five vacancies other than O's in compounds with a gap were 0.2 to 1.1 eV too low; no alloy or metallic compound was checked, and of magnetic compounds only two oxides, whose O vacancies were 0.3 and 0.9 eV too high."}, "notes": ["Those differ slightly, which adds to the error of any difference between the runs, and can by itself fail a check.", "It is in a supercell of 128 atoms that repeats every 12.2 Å.", "In the compound the chemical potential of Y is at most its element's, and wherever it is lower, the vacancy costs less by as much.", "Only the neutral defect was calculated, though in a crystal with a gap a charged one may cost less.", "The remaining notes are on the crystal's structure and ground state.", "In our tests on compounds of Rh, Ir, Pd, Pt or Au with oxygen or a halogen, the gap in r²SCAN was typically 30 to 50% narrower than HSE06's, which may itself be too wide."], "caution": "Some of these results are doubtful; see the notes after them.", "values": {"formation_energy_with_its_atom_put_in_its_element_eV": 11.98, "the_same_with_no_atom_moved_eV": 15.11, "element_as": "hcp Y (space group P6_3/mmc, ferromagnetic in r²SCAN, unlike the real metal; the moments lower that metal by about 40 meV per Y atom)", "change_of_net_moment_muB": null}, "structure": {"cell": {"a": 12.231, "c": 9.116}, "sites": [["Sr", "18f", 0.0427, 0.4708, 0.3034], ["Y", "3a", 0, 0, 0], ["Rh", "3b", 0, 0, 0.5], ["B", "18f", 0.0562, 0.1928, 0.2408], ["O", "18f", 0.0071, 0.2631, 0.1873], ["O", "18f", 0.0322, 0.8726, 0.1534], ["O", "18f", 0.0419, 0.1631, 0.3895]], "relaxed_in": "r²SCAN", "starting_structure": "a calculated one from the Materials Cloud three-dimensional crystals database, as copied in the data set Massive Atomic Diversity"}, "ground_state": {"method": "r²SCAN", "program": "dft", "energy_above_hull_meV_per_atom": 0, "magnetic_order": "none"}, "notes_on_the_results": {"notes": ["Relaxing moves the nearest atoms: 6 O by 0.19 Å outwards on average. One Sr atom moves into the empty site and leaves its own, so the defect is an antisite beside a vacancy of Sr. The distances that shorten by 0.4 Å or more, to under 3.6 Å, are 1 O–Sr from 4.17 to 2.45 Å, 1 O–Sr from 3.60 to 2.45 Å, 1 O–Sr from 5.06 to 2.46 Å, 1 O–Sr from 6.04 to 2.49 Å, 1 O–Sr from 5.48 to 2.50 Å, 1 B–Sr from 4.95 to 3.09 Å and 6 more, which may include new bonds.", "It has no moment in this cell, where both spins share an odd number of electrons equally, though a lone vacancy would have at least one unpaired. A state with 1.0 μB lies 0.58 eV lower in this cell. It was set aside, since it lies higher once each has its estimated correction for band filling. That estimate is rough for such a vacancy, so its moment is unsure. The crystal's gap in r²SCAN is 2.80 eV, and the vacancy leaves 3.0 holes in the valence band or near it. Further empty levels lie down to about 0.2 eV under the conduction band. Electrons or holes crowd the band of so small a cell, and an estimate of that, 1.02 eV, has been taken off the energy. Even so, the vacancy's energy can lie 0.5 eV from a lone one's.", "Many real oxides, nitrides and halides trap a hole on one or two anions beside a cation's vacancy, and a functional without exact exchange tends to spread it. So such a vacancy's empty levels may lie much deeper in the gap, and nothing here shows that it is a shallow acceptor.", "A learned potential (PET-OMat) gave DFT its first guess, and found no other low minimum by pushing the atoms around this vacancy. Three further starting structures for DFT had a new bond between two of the vacancy's anions, or one anion moved into the empty site. Those gave no clearly lower form. The potential also relaxed nearby atoms of other elements into the empty site. Only its lowest result was a further starting structure for DFT, with one Sr moved in from 4.0 Å away. That led to the lowest form. No run began with a new bond between the anions around the site that the Sr left, which might lower the form with the moved Sr. A form with the site still empty could persist behind a barrier, which wasn't calculated. Such a search can miss a still lower form. Also relaxed: the same site from its first guess, 0.52 eV higher (its largest move is O's 0.27 Å); the same site from a starting structure with bonded anions, 2.34 eV higher (its largest move is O's 1.45 Å and its shortest new contact is B–O at 1.43 Å); the same site from a starting structure with bonded anions, 2.47 eV higher (its largest move is O's 1.30 Å and its shortest new contact is O–O at 1.47 Å). Part of that comparison is only on the relaxation's coarser k-points."]}, "run_times": {"this_property": ["The learned potential PET-OMat, relaxations of a supercell with a vacancy (127 atoms, 1 defect position): 2.6 min on 16 vCPUs (AMD EPYC).", "r²SCAN relaxation in a fixed cell, 7 runs (127 atoms, 4 k-points): from 21 s (5 steps) to 3.8 min (17 steps) on 16 vCPUs, summing to 14 min.", "r²SCAN single point, 2 runs (127 atoms, 4 k-points, spin-polarised): 1.9 to 3.0 min each on 16 vCPUs (Intel Xeon).", "r²SCAN relaxation in a fixed cell (127 atoms, 4 k-points, spin-polarised, 6 steps): 11 min on 16 vCPUs (Intel Xeon).", "r²SCAN single point, 2 runs (32 atoms): 7 s (16 k-points) and 12 s (4×4×4 k-mesh) on 4 vCPUs (AMD EPYC).", "r²SCAN single point, 8 runs (127 atoms): from 16 s (16 k-points) to 3.8 min (4 k-points, spin-polarised) on 16 vCPUs, summing to 10 min.", "r²SCAN relaxation in a fixed cell, 3 runs (4 k-points, 6 steps): from 45 s (128 atoms) to 1.8 min (127 atoms, spin-polarised) on 16 vCPUs (Intel Xeon), summing to 3.3 min.", "r²SCAN single point, 4 runs (127 atoms, 4 k-points, spin-polarised): 4.3 to 11 min each on 4 vCPUs (Intel Xeon), summing to 28 min.", "r²SCAN single point (127 atoms, 16 k-points): 3.6 min on 16 vCPUs (Intel Xeon).", "Together these used 15 vCPU-hours.", "Its runs, timed or not, include those on the perfect crystal, but not any shared ones behind its element's energy.", "Besides those, the learned potential PET-OMat, relaxations with an atom of another element moved into the empty site: 32 min on 16 vCPUs (AMD EPYC), for 64 vacancies at once."]}}